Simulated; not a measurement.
{"formula": "LaSbTe", "space_group": "P4/nmm", "property": "surface energy and work function", "of": {"face": "(1 0 1)", "termination": "Te, with Sb at 0.51 Å beneath it as cut"}, "method": {"name": "r²SCAN+rVV10 on a slab", "program": "dft", "known_error": "In our r²SCAN tests, work functions were 0.2 eV too low on average and up to 0.7 (37 faces of 16 crystals), and five elements' mean surface energies within 21% of measurement; compounds' are untested."}, "notes": ["The surface stress is rough: in our test on one face of a metal, it went from 0.8 to 1.9 N/m with the mesh and the thickness.", "The cut breaks 8.6 La–Te (3.24 Å), 4.3 La–Sb (3.46 Å) and 4.3 Sb–Sb (3.11 Å) bonds per nm², for the two new faces together.", "The slab is bare and stoichiometric. A learned potential (PET-OMat) chose its cut and starting positions, from which r²SCAN+rVV10 relaxed it. A reconstruction may have been missed, and no other thickness was tried.", "The values leave out spin–orbit coupling."], "structure": {"origin_choice": 2, "cell": {"a": 4.397, "c": 9.637}, "sites": [["La", "2c", 0.25, 0.25, 0.2773], ["Sb", "2a", 0.75, 0.25, 0], ["Te", "2c", 0.25, 0.25, 0.6274]], "relaxed_in": "r²SCAN+rVV10", "starting_structure": "a calculated one from the Materials Project", "slab": {"atoms": 24, "thickness_A": 16.0, "surface_cell": {"a": 4.4, "b": 10.59, "gamma": 90.0}}}, "values": {"surface_energy_J_per_m2": 0.77, "work_function_eV": 4.99, "tensile_surface_stress_averaged_over_directions_N_per_m": 1.1, "outer_atoms_move_out_from_slab_middle_A": {"Te": 0.11}}, "ground_state": {"method": "r²SCAN+rVV10", "program": "dft", "energy_above_hull_meV_per_atom": 0, "magnetic_order": "none"}, "notes_on_the_results": {"notes": ["The slab has a gap of 0.15 eV, at whose middle the Fermi level is taken."]}, "run_times": {"this_property": ["The learned potential PET-OMat, first guess at the structure, which DFT may not use (6 atoms): 7 s on 4 vCPUs (AMD EPYC).", "The learned potential PET-OMat, screening and relaxations of candidate slabs, 3 runs (at most 112 atoms): from 33 s (1 face) to 86 s (12 faces) on 16 vCPUs (Intel Xeon), summing to 2.5 min.", "r²SCAN+rVV10 relaxation in a fixed cell, 4 runs (cell with vacuum): from 13 s (12 atoms, 81 k-points, 4 steps) to 4.7 min (48 atoms, 20 k-points, 6 steps) on 16 vCPUs (AMD EPYC), summing to 6.4 min.", "r²SCAN+rVV10 single point, 7 runs: from 13 s (12 atoms, 169 k-points, cell with vacuum) to 4.5 min (48 atoms, 42 k-points, cell with vacuum) on 16 vCPUs (AMD EPYC), summing to 7.1 min.", "r²SCAN+rVV10 single point (6 atoms, 1,183 k-points): 19 s on 4 vCPUs (Intel Xeon 6975P-C).", "r²SCAN+rVV10 single point with band energies (24 atoms, 78 k-points, bands at 21 k-points, cell with vacuum): 66 s on 16 vCPUs (AMD EPYC).", "Together these used 4.6 vCPU-hours.", "These runs were for 4 cuts of its faces together."]}}